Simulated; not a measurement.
{"material": "amorphous Sr₀.₇Ti₀.₃O₁.₃ on Si", "family": "amorphous insulators on silicon, germanium and other cubic channels", "design": {"channel": "Si", "host": "Sr", "guest": "Ti", "share": 0.3, "nitrogen": 0}, "what": "one periodic stack of amorphous Sr₀.₇Ti₀.₃O₁.₃ and Si(001), with two interfaces", "formula": "Sr35Ti15O81Si88", "method": "A stack is periodic, with two abrupt interfaces on Si(001), and has no native oxide, interlayer, hydrogen or fixed charge. The insulator has just enough extra anions to take the electrons of the faces' cut bonds. The insulator was melted and quenched between the faces by the learned potential PET-MAD, with every mass set to 25 u, under restraints that keep the channel whole, its back bonds free of anions, the anions apart and the film unpolarised. Then r²SCAN relaxed it for up to about eight steps at one k-point, with the channel's inner planes held, and lined up the two sides by the potentials at their atoms. The insulator's edges are medians over 6 cells of the glass alone, which PET-MAD quenched and r²SCAN relaxed. They are from PBE0 with 1/ε∞ of exact exchange, in one snapshot of PET-MAD's zero-point and 300 K vibrations. The channel's edges are HSE06's at r²SCAN's lattice, with the valence edge raised as spin–orbit coupling raises r²SCAN's. The code is our DFT code, but for the channel's lattice and spin–orbit shift and the glass's ε∞, which are VASP's.", "check_against_measurements": {"summary": "This method failed its check, against internal photoemission from one group on 12 channels and photoemission from seven groups on silicon. Between channels, a change in the insulator's conduction edge over the channel's valence edge was 0.68 eV off (root mean square), where 0.5 was allowed and predicting no change gives 0.70. A change of insulator was 0.69 eV off for electrons, against 0.64, and 0.87 for holes, against 0.92. Without silica, both were about twice as far off as predicting no change. Against internal photoemission, the conduction edges of insulators other than silica lay 0.5 eV too low on silicon, on average, and 0.5 eV too high on germanium. Barriers for holes were 0.7 eV too high on average, and Al₂O₃'s and HfO₂'s on silicon 0.9 to 2.3 eV too high. Nine of the alloy channels weren't compared, SiGe among them. The channel's gap, which the barrier for electrons subtracts, is unchecked, as are the density, the permittivity and the bonds.", "properties": {}}, "caveats": ["The potential feels no long-range field, and it sets where the ions near the interface end up, and so the interface's dipole. Melting eight pairs again in r²SCAN moved their mean barriers by up to 0.7 eV, and the standard errors leave that out.", "A stack has a gap if r²SCAN gives it over 0.3 eV at its one k-point. The others are averaged in, and the mean is unsound if they are the majority.", "By our own rule, a cell is partly crystallised if its cations' strongest Bragg peak is over half a perfect crystal's. Glassy ones have 0.15 to 0.4 of it, and some lie between.", "The hybrid's gaps of these glasses can miss those of real films by about 2 eV either way. Silica's is 9.9 eV against a measured 8.9 (Afanas'ev and Stesmans, 2000)."], "this_stack": {"electron_barrier_ev": 1.522, "hole_barrier_ev": 2.816, "r2scan_gap_at_one_k_point_ev": 1.181}, "mean_of_all_stacks": {"electron_barrier_ev": 1.476, "hole_barrier_ev": 2.86, "percent_with_a_gap": 90.0}, "partly_crystallised": false, "strongest_bragg_peak_of_the_cations": 0.257, "mean_atom_of_the_channel_faces": {"bonds_to_insulator_anions": 2.0, "bonds_to_insulator_cations": 0.0, "bonds_along_the_face": 0.0, "share_with_under_four_bonds": 0.0}, "largest_force_left_ev_angstrom": 0.122, "quench_ps": 13.8, "structure_from_learned_potential": {"lattice_angstrom": [[10.88, 0.0, 0.0], [0.0, 10.88, 0.0], [0.0, 0.0, 34.584]], "sites_fractional": [["Si", 0.9734, 0.9746, 0.3979], ["Si", 0.2728, 0.2687, 0.3887], ["Si", 0.0172, 0.5273, 0.3966], ["Si", 0.2382, 0.7215, 0.3925], ["Si", 0.5337, 0.0261, 0.3952], ["Si", 0.7419, 0.2286, 0.3918], ["Si", 0.4768, 0.4768, 0.3953], ["Si", 0.7753, 0.755, 0.3954], ["Si", 0.1196, 0.3761, 0.3553], ["Si", 0.3869, 0.1256, 0.3532], ["Si", 0.1256, 0.8737, 0.3573], ["Si", 0.3782, 0.6187, 0.3529], ["Si", 0.6259, 0.3731, 0.356], ["Si", 0.8774, 0.1153, 0.3539], ["Si", 0.63, 0.8705, 0.3569], ["Si", 0.8806, 0.625, 0.3535], ["Si", 0.9984, 0.2482, 0.3155], ["Si", 0.2513, 0.9995, 0.3164], ["Si", 0.0033, 0.7526, 0.3147], ["Si", 0.247, 0.4984, 0.3144], ["Si", 0.5045, 0.2531, 0.3138], ["Si", 0.7485, 0.9958, 0.3147], ["Si", 0.5015, 0.7513, 0.3157], ["Si", 0.7502, 0.4992, 0.3159], ["Si", 0.125, 0.125, 0.2753], ["Si", 0.375, 0.375, 0.2753], ["Si", 0.125, 0.625, 0.2753], ["Si", 0.375, 0.875, 0.2753], ["Si", 0.625, 0.125, 0.2753], ["Si", 0.875, 0.375, 0.2753], ["Si", 0.625, 0.625, 0.2753], ["Si", 0.875, 0.875, 0.2753], ["Si", 0.0, 0.0, 0.2359], ["Si", 0.25, 0.25, 0.2359], ["Si", 0.0, 0.5, 0.2359], ["Si", 0.25, 0.75, 0.2359], ["Si", 0.5, 0.0, 0.2359], ["Si", 0.75, 0.25, 0.2359], ["Si", 0.5, 0.5, 0.2359], ["Si", 0.75, 0.75, 0.2359], ["Si", 0.125, 0.375, 0.1966], ["Si", 0.375, 0.125, 0.1966], ["Si", 0.125, 0.875, 0.1966], ["Si", 0.375, 0.625, 0.1966], ["Si", 0.625, 0.375, 0.1966], ["Si", 0.875, 0.125, 0.1966], ["Si", 0.625, 0.875, 0.1966], ["Si", 0.875, 0.625, 0.1966], ["Si", 0.0, 0.25, 0.1573], ["Si", 0.25, 0.0, 0.1573], ["Si", 0.0, 0.75, 0.1573], ["Si", 0.25, 0.5, 0.1573], ["Si", 0.5, 0.25, 0.1573], ["Si", 0.75, 0.0, 0.1573], ["Si", 0.5, 0.75, 0.1573], ["Si", 0.75, 0.5, 0.1573], ["Si", 0.125, 0.125, 0.118], ["Si", 0.375, 0.375, 0.118], ["Si", 0.125, 0.625, 0.118], ["Si", 0.375, 0.875, 0.118], ["Si", 0.625, 0.125, 0.118], ["Si", 0.875, 0.375, 0.118], ["Si", 0.625, 0.625, 0.118], ["Si", 0.875, 0.875, 0.118], ["Si", 0.002, 0.9992, 0.0775], ["Si", 0.2525, 0.2477, 0.0773], ["Si", 0.998, 0.5042, 0.078], ["Si", 0.252, 0.7504, 0.0783], ["Si", 0.4996, 0.0016, 0.0779], ["Si", 0.752, 0.2491, 0.0798], ["Si", 0.5023, 0.4991, 0.078], ["Si", 0.751, 0.7507, 0.0764], ["Si", 0.1303, 0.3807, 0.0402], ["Si", 0.3769, 0.1234, 0.0356], ["Si", 0.1319, 0.8778, 0.0374], ["Si", 0.3811, 0.6271, 0.0389], ["Si", 0.6331, 0.3754, 0.0399], ["Si", 0.8753, 0.1273, 0.0398], ["Si", 0.631, 0.8849, 0.0378], ["Si", 0.8743, 0.6259, 0.035], ["Si", 0.9905, 0.2677, 0.0033], ["Si", 0.2787, 0.9726, 0.9939], ["Si", 0.0257, 0.7354, 0.9982], ["Si", 0.2381, 0.5215, 0.9996], ["Si", 0.5269, 0.2375, 0.0008], ["Si", 0.7354, 0.0295, 0.9967], ["Si", 0.4919, 0.7715, 0.0011], ["Si", 0.7713, 0.4719, 0.9959], ["Ti", 0.7273, 0.5148, 0.8651], ["Ti", 0.9796, 0.8259, 0.6236], ["O", 0.3687, 0.55, 0.5999], ["O", 0.0184, 0.8486, 0.5734], ["O", 0.3412, 0.9743, 0.7295], ["O", 0.058, 0.4829, 0.5952], ["Sr", 0.7138, 0.0169, 0.6319], ["O", 0.4417, 0.2141, 0.5158], ["O", 0.7515, 0.024, 0.7754], ["O", 0.4212, 0.1955, 0.8836], ["Sr", 0.5642, 0.9389, 0.7485], ["O", 0.1335, 0.2642, 0.6815], ["O", 0.5783, 0.8664, 0.5124], ["O", 0.5125, 0.5261, 0.4381], ["O", 0.1211, 0.601, 0.8807], ["O", 0.128, 0.623, 0.9873], ["O", 0.1041, 0.6008, 0.5066], ["Ti", 0.0763, 0.9318, 0.8343], ["O", 0.3077, 0.2137, 0.7631], ["Sr", 0.0183, 0.9834, 0.52], ["O", 0.2862, 0.4806, 0.9576], ["O", 0.7073, 0.9185, 0.6946], ["O", 0.0188, 0.0299, 0.4387], ["Ti", 0.8141, 0.188, 0.5581], ["Sr", 0.274, 0.2457, 0.9383], ["O", 0.4252, 0.7549, 0.8946], ["O", 0.5582, 0.7213, 0.9617], ["Sr", 0.0022, 0.0092, 0.939], ["O", 0.3572, 0.8953, 0.5706], ["Sr", 0.9068, 0.9636, 0.7241], ["O", 0.5842, 0.7761, 0.7984], ["Sr", 0.1171, 0.3361, 0.7521], ["O", 0.7608, 0.1567, 0.8458], ["O", 0.007, 0.787, 0.9549], ["Sr", 0.7493, 0.9152, 0.8382], ["Ti", 0.282, 0.2019, 0.5249], ["O", 0.8811, 0.4642, 0.8725], ["O", 0.833, 0.7426, 0.6181], ["O", 0.6758, 0.6722, 0.8838], ["O", 0.1365, 0.4195, 0.8198], ["Sr", 0.7258, 0.4575, 0.4646], ["O", 0.4143, 0.0057, 0.8064], ["Ti", 0.5779, 0.7821, 0.9105], ["O", 0.6268, 0.1319, 0.9862], ["O", 0.5692, 0.735, 0.583], ["O", 0.906, 0.2557, 0.7786], ["Sr", 0.0129, 0.4047, 0.537], ["O", 0.214, 0.1993, 0.4246], ["Sr", 0.2155, 0.7482, 0.9236], ["Sr", 0.9806, 0.6091, 0.8221], ["Sr", 0.7798, 0.7864, 0.5483], ["O", 0.9005, 0.5506, 0.6856], ["O", 0.1323, 0.0166, 0.7903], ["Sr", 0.1813, 0.6736, 0.5724], ["O", 0.873, 0.8657, 0.4056], ["O", 0.027, 0.7801, 0.7191], ["Sr", 0.256, 0.9893, 0.4419], ["O", 0.4855, 0.2979, 0.9606], ["Sr", 0.4979, 0.497, 0.9293], ["O", 0.9505, 0.8303, 0.8226], ["Sr", 0.5199, 0.7552, 0.4524], ["Sr", 0.987, 0.4968, 0.9322], ["Sr", 0.2068, 0.4503, 0.6461], ["Sr", 0.6275, 0.1807, 0.9078], ["Ti", 0.6093, 0.6198, 0.7843], ["O", 0.4633, 0.544, 0.7876], ["O", 0.4113, 0.3616, 0.6675], ["Sr", 0.5236, 0.3231, 0.6105], ["O", 0.7413, 0.5476, 0.8115], ["Ti", 0.7592, 0.1823, 0.7936], ["O", 0.6424, 0.284, 0.7759], ["Sr", 0.4329, 0.518, 0.7133], ["Sr", 0.6069, 0.0882, 0.4947], ["Sr", 0.2505, 0.8128, 0.6848], ["Ti", 0.4982, 0.6266, 0.6203], ["Sr", 0.0727, 0.1462, 0.6253], ["O", 0.96, 0.5058, 0.4402], ["O", 0.2358, 0.0059, 0.95], ["O", 0.3938, 0.6853, 0.5147], ["O", 0.9824, 0.1833, 0.5563], ["Ti", 0.961, 0.6423, 0.4841], ["O", 0.6206, 0.3993, 0.8751], ["O", 0.6378, 0.1296, 0.4091], ["O", 0.2178, 0.0646, 0.5043], ["O", 0.6006, 0.9361, 0.8944], ["Ti", 0.1971, 0.4583, 0.8668], ["O", 0.1368, 0.6162, 0.4071], ["Sr", 0.7137, 0.7073, 0.6779], ["O", 0.4955, 0.0922, 0.622], ["O", 0.7646, 0.028, 0.5528], ["Ti", 0.4685, 0.7966, 0.5445], ["O", 0.1976, 0.571, 0.7076], ["O", 0.1251, 0.345, 0.8975], ["O", 0.9308, 0.7983, 0.4918], ["O", 0.2051, 0.8492, 0.8558], ["O", 0.377, 0.8586, 0.9849], ["O", 0.8904, 0.375, 0.9883], ["O", 0.7918, 0.9977, 0.9556], ["O", 0.0549, 0.2092, 0.9661], ["Ti", 0.2945, 0.051, 0.7743], ["Ti", 0.3534, 0.0362, 0.602], ["Sr", 0.3798, 0.9908, 0.8751], ["O", 0.4829, 0.9786, 0.4364], ["Sr", 0.8005, 0.4305, 0.7434], ["O", 0.1953, 0.3325, 0.5038], ["O", 0.0202, 0.0413, 0.8693], ["O", 0.3609, 0.489, 0.8665], ["O", 0.3636, 0.3793, 0.4054], ["O", 0.2546, 0.0077, 0.642], ["Sr", 0.3347, 0.1722, 0.6896], ["Sr", 0.0239, 0.251, 0.4516], ["Sr", 0.2918, 0.5231, 0.4755], ["O", 0.2752, 0.174, 0.5803], ["O", 0.9456, 0.9755, 0.648], ["O", 0.9914, 0.5354, 0.7577], ["O", 0.8481, 0.5694, 0.5144], ["O", 0.4587, 0.6978, 0.6667], ["O", 0.6449, 0.5954, 0.7341], ["O", 0.7667, 0.2734, 0.5154], ["Sr", 0.8549, 0.4979, 0.6207], ["O", 0.3028, 0.7663, 0.4318], ["O", 0.761, 0.2494, 0.6049], ["Ti", 0.0325, 0.6168, 0.7137], ["O", 0.8125, 0.2884, 0.4277], ["Sr", 0.9803, 0.2559, 0.8498], ["O", 0.1071, 0.7301, 0.6387], ["Sr", 0.4605, 0.3202, 0.8241], ["Sr", 0.3618, 0.6918, 0.8307], ["O", 0.7295, 0.6839, 0.4334], ["O", 0.7268, 0.5023, 0.9531], ["O", 0.6248, 0.5238, 0.6303]]}, "structure_after_r2scan": {"lattice_angstrom": [[10.88, 0.0, 0.0], [0.0, 10.88, 0.0], [0.0, 0.0, 34.584]], "sites_fractional": [["Si", 0.9739, 0.9756, 0.3954], ["Si", 0.2761, 0.2671, 0.3894], ["Si", 0.0132, 0.5246, 0.3955], ["Si", 0.231, 0.7277, 0.3911], ["Si", 0.5211, 0.0257, 0.3935], ["Si", 0.7363, 0.2236, 0.3944], ["Si", 0.4715, 0.4824, 0.3946], ["Si", 0.7788, 0.7556, 0.3938], ["Si", 0.1202, 0.3743, 0.3559], ["Si", 0.384, 0.128, 0.3514], ["Si", 0.1239, 0.8776, 0.3556], ["Si", 0.3725, 0.6217, 0.3525], ["Si", 0.626, 0.3751, 0.3578], ["Si", 0.8729, 0.1177, 0.3541], ["Si", 0.6255, 0.8696, 0.3577], ["Si", 0.8799, 0.6237, 0.3521], ["Si", 0.9978, 0.2481, 0.3156], ["Si", 0.251, 0.0005, 0.3152], ["Si", 0.003, 0.7526, 0.314], ["Si", 0.2453, 0.4968, 0.3144], ["Si", 0.5066, 0.2552, 0.3139], ["Si", 0.7468, 0.9948, 0.315], ["Si", 0.5003, 0.7502, 0.3155], ["Si", 0.7486, 0.4977, 0.3156], ["Si", 0.125, 0.125, 0.2753], ["Si", 0.375, 0.375, 0.2753], ["Si", 0.125, 0.625, 0.2753], ["Si", 0.375, 0.875, 0.2753], ["Si", 0.625, 0.125, 0.2753], ["Si", 0.875, 0.375, 0.2753], ["Si", 0.625, 0.625, 0.2753], ["Si", 0.875, 0.875, 0.2753], ["Si", 0.0, 0.0, 0.2359], ["Si", 0.25, 0.25, 0.2359], ["Si", 0.0, 0.5, 0.2359], ["Si", 0.25, 0.75, 0.2359], ["Si", 0.5, 0.0, 0.2359], ["Si", 0.75, 0.25, 0.2359], ["Si", 0.5, 0.5, 0.2359], ["Si", 0.75, 0.75, 0.2359], ["Si", 0.125, 0.375, 0.1966], ["Si", 0.375, 0.125, 0.1966], ["Si", 0.125, 0.875, 0.1966], ["Si", 0.375, 0.625, 0.1966], ["Si", 0.625, 0.375, 0.1966], ["Si", 0.875, 0.125, 0.1966], ["Si", 0.625, 0.875, 0.1966], ["Si", 0.875, 0.625, 0.1966], ["Si", 0.0, 0.25, 0.1573], ["Si", 0.25, 0.0, 0.1573], ["Si", 0.0, 0.75, 0.1573], ["Si", 0.25, 0.5, 0.1573], ["Si", 0.5, 0.25, 0.1573], ["Si", 0.75, 0.0, 0.1573], ["Si", 0.5, 0.75, 0.1573], ["Si", 0.75, 0.5, 0.1573], ["Si", 0.125, 0.125, 0.118], ["Si", 0.375, 0.375, 0.118], ["Si", 0.125, 0.625, 0.118], ["Si", 0.375, 0.875, 0.118], ["Si", 0.625, 0.125, 0.118], ["Si", 0.875, 0.375, 0.118], ["Si", 0.625, 0.625, 0.118], ["Si", 0.875, 0.875, 0.118], ["Si", 0.9995, 0.0002, 0.0778], ["Si", 0.2509, 0.2484, 0.0778], ["Si", 0.9976, 0.5036, 0.0785], ["Si", 0.2515, 0.7495, 0.0786], ["Si", 0.4982, 0.0017, 0.0782], ["Si", 0.7508, 0.2488, 0.0799], ["Si", 0.5011, 0.4997, 0.0783], ["Si", 0.75, 0.7505, 0.077], ["Si", 0.1262, 0.3783, 0.0407], ["Si", 0.3724, 0.1227, 0.0364], ["Si", 0.1266, 0.8746, 0.0387], ["Si", 0.3773, 0.6242, 0.0386], ["Si", 0.6279, 0.3726, 0.0404], ["Si", 0.8717, 0.1259, 0.0395], ["Si", 0.6267, 0.8817, 0.0386], ["Si", 0.8715, 0.6233, 0.0362], ["Si", 0.9861, 0.268, 0.003], ["Si", 0.27, 0.9722, 0.9966], ["Si", 0.0218, 0.7311, 0.9993], ["Si", 0.2321, 0.5176, 0.0002], ["Si", 0.521, 0.2347, 0.0011], ["Si", 0.7282, 0.0257, 0.9978], ["Si", 0.4852, 0.7719, 0.0016], ["Si", 0.7679, 0.4695, 0.9981], ["Ti", 0.7022, 0.5216, 0.8611], ["Ti", 0.9324, 0.8567, 0.6211], ["O", 0.316, 0.5833, 0.5972], ["O", 0.9642, 0.8862, 0.571], ["O", 0.2976, 0.0017, 0.7285], ["O", 0.0089, 0.5215, 0.5889], ["Sr", 0.6598, 0.0413, 0.6301], ["O", 0.3841, 0.1868, 0.5105], ["O", 0.727, 0.0342, 0.7765], ["O", 0.4082, 0.1866, 0.8832], ["Sr", 0.5277, 0.9624, 0.7502], ["O", 0.0841, 0.2903, 0.6749], ["O", 0.5388, 0.8828, 0.5109], ["O", 0.5099, 0.5404, 0.4361], ["O", 0.1107, 0.615, 0.8802], ["O", 0.1251, 0.6213, 0.9873], ["O", 0.0455, 0.6515, 0.4992], ["Ti", 0.0659, 0.9486, 0.8366], ["O", 0.2618, 0.2511, 0.7532], ["Sr", 0.9442, 0.021, 0.5167], ["O", 0.2828, 0.4718, 0.9591], ["O", 0.659, 0.9422, 0.6933], ["O", 0.0174, 0.0293, 0.4365], ["Ti", 0.7533, 0.2211, 0.5577], ["Sr", 0.2618, 0.2437, 0.936], ["O", 0.4155, 0.7603, 0.8929], ["O", 0.5465, 0.7261, 0.9607], ["Sr", 0.9893, 0.0078, 0.9416], ["O", 0.3046, 0.9342, 0.5626], ["Sr", 0.8607, 0.9861, 0.7189], ["O", 0.5092, 0.7894, 0.7986], ["Sr", 0.0732, 0.3666, 0.7457], ["O", 0.7433, 0.1773, 0.8443], ["O", 0.9957, 0.7804, 0.9558], ["Sr", 0.7676, 0.9496, 0.8434], ["Ti", 0.2328, 0.2287, 0.5226], ["O", 0.8586, 0.4773, 0.8682], ["O", 0.7876, 0.7686, 0.6176], ["O", 0.6642, 0.6722, 0.885], ["O", 0.1099, 0.4347, 0.8191], ["Sr", 0.7057, 0.4527, 0.4616], ["O", 0.4021, 0.083, 0.7988], ["Ti", 0.5678, 0.7873, 0.9094], ["O", 0.6227, 0.1306, 0.9867], ["O", 0.5122, 0.776, 0.5851], ["O", 0.8753, 0.2735, 0.7751], ["Sr", 0.9737, 0.4431, 0.5291], ["O", 0.2252, 0.194, 0.426], ["Sr", 0.2102, 0.765, 0.926], ["Sr", 0.9615, 0.6198, 0.8214], ["Sr", 0.7271, 0.81, 0.5498], ["O", 0.8507, 0.5784, 0.6842], ["O", 0.1213, 0.0608, 0.7995], ["Sr", 0.1287, 0.71, 0.5667], ["O", 0.8779, 0.8632, 0.4051], ["O", 0.9874, 0.8061, 0.716], ["Sr", 0.2426, 0.9938, 0.4528], ["O", 0.478, 0.293, 0.9605], ["Sr", 0.4915, 0.4994, 0.9325], ["O", 0.9521, 0.842, 0.8201], ["Sr", 0.5129, 0.7633, 0.4505], ["Sr", 0.9558, 0.5197, 0.9306], ["Sr", 0.1591, 0.4769, 0.64], ["Sr", 0.6097, 0.1855, 0.9086], ["Ti", 0.5586, 0.6384, 0.7835], ["O", 0.4231, 0.5475, 0.7874], ["O", 0.3639, 0.3886, 0.6636], ["Sr", 0.4805, 0.351, 0.6078], ["O", 0.6976, 0.5666, 0.8085], ["Ti", 0.7336, 0.1968, 0.7917], ["O", 0.6142, 0.2949, 0.7745], ["Sr", 0.38, 0.5353, 0.7124], ["Sr", 0.5733, 0.1048, 0.4901], ["Sr", 0.206, 0.8403, 0.6816], ["Ti", 0.4454, 0.6546, 0.6187], ["Sr", 0.0192, 0.1731, 0.6201], ["O", 0.9555, 0.4907, 0.4377], ["O", 0.2196, 0.0022, 0.9534], ["O", 0.3436, 0.7122, 0.5156], ["O", 0.9201, 0.2309, 0.5533], ["Ti", 0.8921, 0.6852, 0.4789], ["O", 0.5991, 0.4058, 0.875], ["O", 0.6264, 0.1262, 0.4085], ["O", 0.1352, 0.1139, 0.5022], ["O", 0.5969, 0.9394, 0.8915], ["Ti", 0.1721, 0.4634, 0.8673], ["O", 0.1284, 0.6216, 0.4057], ["Sr", 0.6596, 0.73, 0.6759], ["O", 0.4431, 0.1191, 0.6191], ["O", 0.7202, 0.0566, 0.5512], ["Ti", 0.4204, 0.8267, 0.5426], ["O", 0.145, 0.5871, 0.7031], ["O", 0.0977, 0.3512, 0.8974], ["O", 0.8565, 0.8341, 0.4936], ["O", 0.1956, 0.8705, 0.8588], ["O", 0.3707, 0.8609, 0.9866], ["O", 0.8869, 0.3754, 0.9876], ["O", 0.7806, 0.9856, 0.9568], ["O", 0.0495, 0.2057, 0.9664], ["Ti", 0.2646, 0.0962, 0.7708], ["Ti", 0.3028, 0.0675, 0.5971], ["Sr", 0.3917, 0.9884, 0.8615], ["O", 0.4643, 0.9805, 0.4343], ["Sr", 0.7553, 0.4556, 0.7436], ["O", 0.1692, 0.3716, 0.5018], ["O", 0.9765, 0.0389, 0.8706], ["O", 0.337, 0.4803, 0.8683], ["O", 0.3652, 0.3796, 0.4055], ["O", 0.2042, 0.0314, 0.6365], ["Sr", 0.2856, 0.1957, 0.6829], ["Sr", 0.0293, 0.2554, 0.4475], ["Sr", 0.2367, 0.5693, 0.4718], ["O", 0.2256, 0.2098, 0.5784], ["O", 0.8957, 0.0041, 0.6463], ["O", 0.9482, 0.5604, 0.756], ["O", 0.7991, 0.5938, 0.511], ["O", 0.4078, 0.7172, 0.6664], ["O", 0.5944, 0.6205, 0.7331], ["O", 0.6824, 0.3004, 0.5177], ["Sr", 0.8113, 0.5298, 0.6179], ["O", 0.2912, 0.7708, 0.4317], ["O", 0.703, 0.268, 0.6063], ["Ti", 0.9849, 0.642, 0.7113], ["O", 0.7997, 0.2681, 0.4341], ["Sr", 0.9633, 0.262, 0.8468], ["O", 0.0632, 0.7639, 0.6344], ["Sr", 0.4393, 0.3213, 0.8246], ["Sr", 0.3213, 0.6826, 0.8347], ["O", 0.7501, 0.6851, 0.4347], ["O", 0.7205, 0.5052, 0.9558], ["O", 0.5771, 0.5542, 0.6255]]}, "definitions": "The barrier for holes is the channel's valence edge less the insulator's, and that for electrons is the insulator's conduction edge less the channel's. By our own rule, the glass's valence edge passes over one filled level for every 20 anions, which in oxides usually puts it 0.2 to 0.7 eV under the highest, and with nitrogen can put it further. Its conduction edge passes over up to as many empty levels that are spread over fewer than ten atoms.", "run_times": ["r²SCAN and HSE06 on the channel's crystal in our DFT code (8 atoms): 26 s on 16 vCPUs (Intel Xeon).", "melt, quench and vibrations of the glass with PET-MAD, 6 runs (101 atoms): 1,499 to 1,997 s each on 4 vCPUs (AMD EPYC).", "r²SCAN relaxation of the glass in our DFT code, 6 runs (101 atoms): 167 to 757 s each on 16 vCPUs (AMD EPYC, Intel Xeon).", "levels of the glass in our DFT code, once with HSE06 and twice with dielectric-dependent PBE0, 6 runs (101 atoms): 287 to 1,269 s each on 16 vCPUs (AMD EPYC, Intel Xeon).", "melt and quench of the insulator on the channel with PET-MAD, 10 runs (219 atoms): 467 to 1,057 s each on 16 vCPUs (AMD EPYC, Intel Xeon).", "r²SCAN relaxation of the stack in our DFT code, 10 runs (219 atoms): 184 to 561 s each on 16 vCPUs (AMD EPYC, Intel Xeon)."]}